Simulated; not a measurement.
{"formula": "Cd2SeS", "space_group": "P3m1", "property": "spontaneous polarisation and its reversal", "method": {"name": "r²SCAN+rVV10, by the Berry phase along a path from a relaxed non-polar structure, at 0 K", "program": "The DFT code, with our own scripts for that structure, the path, the branch and the barrier", "known_error": "In our tests on 22 ferroelectric phases, the polarisation at 0 K was typically 28% from the one measured at finite temperature and usually too high, by half or more in all five with barriers under 5 meV per atom. At worst it was 6.6 times the measured one in SrBi₂Ta₂O₉ and 3.5 times in Sn₂P₂S₆, or 1.9 and 2.3 times other published values, which we took up only after seeing those misses. No measurement tests the barrier or the field."}, "notes": ["The polarisation is the change from the reference, a non-polar structure halfway to the reversed crystal, on the one branch that the Berry phase follows over 6 points of a path from there to the crystal, which are interpolated and not relaxed. It is the charge that this route carries, and one that moves other atoms, or turns whole molecules, can give another size or the opposite sign.", "The reference was relaxed with its symmetry held, and is given with its own axes, origin and order of sites.", "The shifts of the crystal's sites run from the reference to the crystal, and are measured from the mean of the S atoms.", "The reference is the top of the path. Another route could be easier.", "The ideal field comes from the path's steepest slope of the energy against the polarisation, with the whole crystal turning over at once. Real crystals switch at far lower fields, by moving the walls between domains, if they don't break down first.", "The remaining notes are on the crystal's structure and ground state.", "The gap in r²SCAN+rVV10 is typically 20 to 30% too narrow, by our tests."], "values": {"spontaneous_polarisation_μC_per_cm2": 50.8, "switching_barrier_upper_bound_meV_per_atom": 86.1, "polar_well_depth_upper_bound_meV_per_atom": 86.1, "ideal_switching_field_upper_bound_MV_per_cm": 24.8, "its_components_along_the_axes_μC_per_cm2": {"c": -50.8}, "quanta_between_branches_μC_per_cm2": {"c": 103}, "shifts_along_the_polarisation_Å": {"Cd1": 0.76, "Cd2": 0.91, "Se": -0.04, "S": 0.0}, "reference_band_gap_eV": 0.98, "reference_energy_above_the_crystal_meV_per_atom": 86.1, "reference_structure": {"space_group": "P-6m2", "cell": {"a": 4.495, "c": 5.821}, "sites": [["Cd", "1a", 0, 0, 0], ["Cd", "1d", "1/3", "2/3", 0.5], ["Se", "1b", 0, 0, 0.5], ["S", "1c", "1/3", "2/3", 0]]}}, "structure": {"cell": {"a": 4.228, "c": 6.894}, "sites": [["Cd", "1a", 0, 0, 0], ["Cd", "1b", "1/3", "2/3", 0.4784], ["Se", "1a", 0, 0, 0.6159], ["S", "1b", "1/3", "2/3", 0.1107]], "relaxed_in": "r²SCAN+rVV10", "starting_structure": "a calculated one from the Materials Project"}, "ground_state": {"method": "r²SCAN+rVV10", "program": "dft", "energy_above_hull_meV_per_atom": 7, "magnetic_order": "none"}, "notes_on_the_results": {"notes": ["The path has a gap at every point that was calculated."]}, "run_times": {"this_property": ["r²SCAN+rVV10 relaxation, 2 runs (4 atoms): 12 s (245 k-points, 4 steps) and 38 s (144 k-points, 11 steps) on 4 vCPUs (AMD EPYC).", "r²SCAN+rVV10 single point (4 atoms, 567 k-points): 6 s on 4 vCPUs (AMD EPYC).", "r²SCAN+rVV10 single point with band energies, 2 runs (4 atoms, 100 k-points): 4 s (bands at 12 k-points) and 6 s (bands at 69 k-points) on 4 vCPUs (AMD EPYC).", "r²SCAN+rVV10 single point with Berry-phase polarisation, 6 runs (4 atoms, 968 k-points): 18 to 24 s each on 4 vCPUs (AMD EPYC), summing to 2.2 min.", "Together these used 13 vCPU-minutes."]}}